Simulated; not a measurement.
{"formula": "NaPbSI", "space_group": "R3m", "property": "orbital make-up of the electronic states", "method": {"name": "r²SCAN+rVV10, with Löwdin's projections of the states", "program": "our DFT code", "known_error": "In our tests on 61 crystals, our DFT code and VASP agreed within 0.05 eV on a centre and 1 point on a share nine times in ten, but another choice of orbitals often changes a share by 10 to 60% of itself, and typically moves a centre by 0.1 eV, or by 0.3 for an early metal's d and 0.7 for a metal's p."}, "notes": ["Our DFT code projects the states on free atoms' orbitals, made orthogonal by Löwdin's method, and our own script averages over energy, so counts and shares are approximate.", "A shell's centre is the mean energy of the middle 80% of its filled states, over all its element's atoms, and its marks are the means around their 10% and 90% points. Its count includes its share of the bonds, so a formally empty shell has one too.", "Energies are from the valence-band top, and states are counted down to −17 eV. A shell may have gaps between its marks, so its centre is a mean and needn't be a level. Weight in a distant band can pull a mark far out, and the centre too.", "The shares of the highest filled and the lowest empty state are means over any states that are degenerate with them. Those within 0.3 eV can differ, since a flatter band nearby can outweigh that state.", "The rest of the states lies in shells that aren't named, such as most elements' outer s, or in no orbital, as between the atoms. Most metals' empty p shells aren't projected on, so their neighbours' counts and shares take in part of that weight.", "These states are calculated without spin–orbit coupling, which would split I 5p and Pb 6p.", "The remaining notes are on the crystal's structure and ground state.", "Without spin–orbit coupling, the gap in r²SCAN+rVV10 of a halide of Tl or Pb is typically about 10% too narrow.", "With spin–orbit coupling a gap in r²SCAN+rVV10 is usually too narrow, so it needn't be nearer the real one than the gap without."], "structure": {"cell": {"a": 4.256, "c": 22.361}, "sites": [["Na", "3a", 0, 0, 0], ["Pb", "3a", 0, 0, 0.4699], ["S", "3a", 0, 0, 0.7385], ["I", "3a", 0, 0, 0.2438]], "relaxed_in": "r²SCAN+rVV10", "starting_structure": "a calculated one from the Alexandria database"}, "values": {"filled_shells": {"Pb 6s": {"electrons_per_atom": 2.0, "centre_eV": -6.75, "lower_mark_eV": -9.0, "upper_mark_eV": -0.8}, "Pb 6p": {"electrons_per_atom": 1.6, "centre_eV": null, "lower_mark_eV": null, "upper_mark_eV": -1.4}, "S 3p": {"electrons_per_atom": 4.9, "centre_eV": -1.75, "lower_mark_eV": -4.0, "upper_mark_eV": -0.4}, "I 5p": {"electrons_per_atom": 5.5, "centre_eV": -1.85, "lower_mark_eV": -3.2, "upper_mark_eV": -0.8}}, "shares_within_0.3_eV_of_the_valence_band_top_percent": {"S 3p": 60, "I 5p": 21, "Pb 6s": 15, "Pb 6p": 2, "the rest": 3}, "shares_within_0.3_eV_of_the_conduction_band_bottom_percent": {"Pb 6p": 62, "S 3p": 8, "I 5p": 5, "the rest": 24}, "shares_of_the_highest_filled_state_percent": {"S 3p": 63, "I 5p": 18, "Pb 6s": 16, "the rest": 3}, "shares_of_the_lowest_empty_state_percent": {"Pb 6p": 63, "S 3p": 11, "I 5p": 6, "the rest": 21}}, "ground_state": {"method": "r²SCAN+rVV10", "program": "our DFT code", "energy_above_hull_meV_per_atom": 48, "magnetic_order": "none"}, "notes_on_the_results": {"notes": ["Part of Pb 6p lies far down, among the s bands, which pull its lower mark down to −11.8 eV, and can pull its centre too, which comes out at −3.54 eV, so neither is given as a value."]}, "run_times": {"this_property": ["Our DFT code, r²SCAN+rVV10 single point with density of states (4 atoms, 7×7×7 k-mesh, 15×15×15 k-mesh for the density of states): 20 s on 16 vCPUs (Intel Xeon)."]}}